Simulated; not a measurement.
{"formula": "La3RhPdPtSn3", "space_group": "P-6", "property": "optical response and colour of a metal", "method": {"name": "r²SCAN", "program": "dft", "known_error": "In our tests on 21 metals, its reflectance near 633 nm missed the measured one by 4 percentage points in the median, but by 19 to 28 in copper, TiN and AuAl₂, and in an earlier test by 38 in VN."}, "notes": ["The spectrum is that of independent particles, without local fields or spin–orbit coupling. The free electrons' damping isn't calculated, but taken as 0.1 eV. The transitions between bands are smeared by 0.1 eV, and their lifetimes, which would smooth peaks and dips, are left out.", "A reflectance is a flat surface's at normal incidence, and the colour is that of its mirror reflection in daylight. They and ε are means over polarisations. The film is free-standing and has that mean ε, and the sunlight is AM1.5G. The sphere is far smaller than the wavelength, and a value for a range is a mean over photon energy. The dip is the lowest clear local minimum from 390 to 750 nm, and its place is only rough.", "r²SCAN misplaces the f levels of La, so the transitions from or to them are unreliable.", "The lowest plasmon is taken as the first energy at which ε₁ rises through zero with an ε₂ under 2, or under 5 if that zero is sharp. The strongest peak of energy loss can lie far higher. Over 8 eV ε₁ often grazes zero, so the plasmon can be many eV wide, and another zero could have counted. Its energy hasn't been tested against measurement."], "values": {"unscreened_plasma_energy_of_free_electrons_eV": 2.68, "least_unscreened_plasma_energy_over_polarisations_eV": 2.26, "polarisation_of_plasmon_and_onset": "along c", "lowest_plasmon_eV": 13.48, "interband_onset_eV": null, "reflectance_percent": {"450 nm": 46, "550 nm": 49, "633 nm": 52, "650 nm": 54}, "permittivity_at_633_nm": {"ε1": 3.2, "ε2": 21}, "dip_in_reflectance": {"wavelength_nm": 390, "reflectance_percent": 43}, "interband_ε2": {"0.5 eV": 17, "0.75 eV": 12, "1 eV": 21, "1.25 eV": 23, "1.5 eV": 30, "2 eV": 20, "3 eV": 14, "5 eV": 8.8}, "colour_CIELAB": {"L*": 75, "a*": 2, "b*": 3, "C*": 3}, "sunlight_absorbed_by_an_opaque_piece_percent": 49, "daylight_through_a_10_nm_film_percent": 25, "width_of_hyperbolic_range_eV": 0.0, "absorption_of_a_small_sphere_in_water_um2_per_um3": {"400 to 700 nm": 13, "700 to 1350 nm": 3.6}, "mean_interband_ε2_from_800_to_2500_nm": 20}, "structure": {"cell": {"a": 7.665, "c": 4.186}, "sites": [["La", "3j", 0.4159, 0.0034, 0], ["Rh", "1a", 0, 0, 0], ["Pd", "1d", "1/3", "2/3", 0.5], ["Pt", "1f", "2/3", "1/3", 0.5], ["Sn", "3k", 0.0029, 0.7586, 0.5]], "relaxed_in": "r²SCAN", "starting_structure": "a calculated one from the Open Quantum Materials Database"}, "ground_state": {"method": "r²SCAN", "program": "dft", "energy_above_hull_meV_per_atom": 0, "magnetic_order": "none"}, "notes_on_the_results": {"notes": ["The free electrons' plasma energy is 2.68 eV (2.3 across c and 3.4 along c). The plasmon is given for light polarised along c, where the crystal conducts best. That polarisation's ε₁ first rises through zero at 0.61 eV, but with an ε₂ of 7.9 that is too damped to count as a plasmon. The lowest zero that is sharp, or has little loss, is the plasmon at 13.48 eV.", "Up to 8 eV, the mean ε₂ of the transitions between bands has a local peak of 30 at 1.6 eV. For light polarised along c, the ε₂ of the transitions between bands is already over 1 at 0.3 eV, the lowest energy that is looked at, so no onset is given. A clear window, in which it stays under 1 just above the plasmon, is looked for only where the plasmon lies under 5 eV.", "At 633 nm, depending on the polarisation, it reflects 53% across c and 51% along c, a contrast of 2 points.", "The absorption of a small sphere of it in water has no strong, clear peak between 0.5 and 5 eV, but rises to 58 μm² per μm³ by 5 eV. The sphere's plasmon needs ε₁ near −3.5 and a small ε₂.", "From 0.36 eV to 0.61 eV, ε₁ is negative for one polarisation and positive for another, and that is the widest of several such stretches. But to count as hyperbolic it has to be larger in size than ε₂ in both, and no such range is 0.05 eV wide. Within that stretch it comes nearest at 0.58 eV, where ε is 12 + 26i across c and −3.9 + 8.5i along c."]}, "run_times": {"this_property": ["r²SCAN single point with independent-particle optics (9 atoms, 396 k-points, 176 bands, k·p interpolation between the k-points): 2.6 min on 4 vCPUs (AMD EPYC)."]}}